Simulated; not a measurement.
{"property": "core-level binding energies and their shifts (XPS)", "surface": "bare Cu₂O(111)", "species": "IMe (1,3-dimethylimidazol-2-ylidene), after a reaction on the surface. It has become C5H8N2O (with O from the slab, with no bond to the surface). Within the slab 4 Cu–O bonds opened and 1 Cu–O bond formed.", "structure_from": "r²SCAN+rVV10 in our DFT code relaxed it, after a search with a learned potential. That search was for the whole adsorbate and met this product on the way, so other products may lie lower, and the barrier to it wasn't calculated. In that functional it lies at -2.87 eV from the clean slab and the free adsorbate.", "series": ["Core levels of the products of the adsorption of IMe on bare oxides, changing the oxide"], "slab": "The slab was cut from the bulk crystal, with 4 trilayers, of which the lowest 2 are held. Its back is bare and relaxed. Here its cell has 32 O, 64 Cu, 5 C, 2 N and 8 H in all, on 1.24 nm², which makes 0.81 of the added species per nm². This is the stoichiometric face, whose singly bonded Cu have sunk sideways, 1.6 Å from their sites, and move easily. A face without them may be more stable, and wasn't tried. The clean face is metastable, as a rearranged form of a slab of 96 atoms lies about 0.1 eV lower in r²SCAN+rVV10.", "definition": "A binding energy is the energy that takes one electron out of that atom's core shell, with the other electrons relaxed and the nuclei held, as in the main line of an X-ray photoelectron spectrum (XPS). It counts from the clean face's vacuum level, with the substrate's own lines held where they are on the clean face, as spectra are aligned in practice. A measured spectrum counts from the sample's Fermi level, and so lies several eV lower, so it's the distances between the lines here, the substrate's included, that compare with one. A shift is this line less the other, so that a positive one is a higher binding energy. Its initial-state part is the change in the depth of the shell's Kohn–Sham level without a hole, and its final-state part is the rest, which is negative where the hole is better screened. Satellites, multiplets and vibrations are left out.", "method": "Plane-wave PAW DFT in VASP 6.6.1, in r²SCAN, HSE06 and PBEsol, all on that one structure, with a cutoff of 450 eV, real-space projectors, Gaussian smearing of 0.05 eV, the Γ point, and the Coulomb kernel cut off across the vacuum. The PAW files are O, Cu, C, N_GW and H. Each energy is the difference of two self-consistent total energies, with and without the hole (ΔSCF). The hole is spherical and has no spin, and the rest of the core is frozen. The runs have no spin. The electron leaves the slab. Our own classical correction turns the thin slab, with a hole in every cell, into a thick solid with one hole. It treats the hole as a charge in a layered dielectric (after Komsa and Pasquarello, Phys. Rev. Lett. 110, 095505, 2013), whose permittivity is the slab's own answer to a field in r²SCAN. With a hole the bands' fillings are held, with few or no empty bands, so VASP's warnings of too few bands and of their order are expected. The energy is minimised until a step gains under 3 meV, or for at most 16 steps (twice, if those still gain over 30), in PBEsol from the ground state's orbitals, and then in each other functional from the last one's. That aims at the state which grows out of the ground state, though where the hole pulls an empty level down, electrons can drift into it. Charges are Bader's, from critic2, and count the hole's own. They're only a rough guide to a shift, since a hole makes its atom's basin swell, and the border between two atoms of one element moves easily. So a species' gain of Bader electrons overstates what the hole draws from the slab, most of all where its atom is bonded to the surface. A bond here is a distance within about 0.4 Å of the sum of two covalent radii.", "scale": "The calculation gives only differences, so each functional is made to match one measured line of each element, which no shift depends on: C 1s at 290.84 eV in CH4 gas (as given by Wang and Chong, 2025); N 1s at 405.52 eV in NH3 gas (as given by Jana and Herbert, 2023); O 1s at 539.9 eV in H2O gas (as given by Ozaki et al., 2016); Cu 2p3/2 at 932.7 eV from the Fermi level in copper (as given by the X-Ray Data Booklet), with HSE06 made to match r²SCAN on Cu(hfac)(vtms) gas instead. ", "known_errors": "Our lab check was on OH, water and small molecules on oxides, half of them on TiO₂. r²SCAN missed 14 measured shifts between two lines of one element in one sample by 0.30 eV on average, or 11% of their mean size (HSE06 by 0.31 eV and PBEsol by 0.29 eV), and by 1.1 at most, and had the right sign in 14 of the 14 of 0.2 eV or more. It missed 4 distances between lines of unlike elements by 0.34 eV on average, or 0.16% (HSE06 by 0.26 eV and PBEsol by 0.53 eV), and by 0.5 at most. That met our own marks. It had no case like this one, with such a species on this sort of substrate, so these values' errors may be larger. A transition metal's own line in a compound is less sure: r²SCAN missed 6 measured shifts of Ti, Cr, Fe and Co between gases by 0.45 eV on average, or 18% (HSE06 by 0.30 eV). The scale of Cu is set in a metallic crystal, and carries over to other materials less well. On such scales r²SCAN's binding energies of gases were off from measurements by -0.1 to +0.1 eV for Sn, -1.2 to -0.3 eV for Ti, -1.1 to -0.3 eV for Cr, +0.3 to +0.4 eV for Fe and +0.2 to +0.9 eV for Co (at most 0.3%), and no other element was tested. A distance between such a line and another element's has that error too, and shifts between like compounds should be surer. On the molecules by which we chose the PAW files, r²SCAN's shifts differed on average from those of all-electron PySCF, whose whole core relaxes, by 0.05 eV for C (1%; 10 molecules; 0.03 eV in the final-state part alone), 0.04 eV for N (1%; 8 molecules; 0.02 eV in the final-state part alone), 0.03 eV for O (2%; 8 molecules; 0.05 eV in the final-state part alone) and 0.09 eV for Cu (16%; 3 molecules; 0.10 eV in the final-state part alone). In tests on a few insulators and semiconductors, a line moved by 0.03 eV on average and 0.16 at most with the holes twice as far apart, at the same coverage (21 holes, in PBEsol); by 0.03 eV on average and 0.10 at most with a thicker slab (9 holes, in PBEsol); by 0.01 eV on average and 0.08 at most with a finer k-mesh (15 holes, in PBEsol); by 0.03 eV on average and 0.13 at most with a cutoff of 600 eV and exact projectors (9 holes, in r²SCAN). Between our thin slabs of one compound, the distance of the substrate's own lines from each other varies by up to about 0.4 eV (0.7 in SrTiO₃). No shift of a surface species from a free molecule was checked against measurements, and such a one also has the error of the face's vacuum level. The lines are for this coverage, and include the field of the species in the other cells. In three PBEsol tests outside metals, a quarter of the coverage moved a line by 0.14 to 0.37 eV, or 14 to 27% of the species' change to the vacuum level. A line also depends on its structure: bonds 0.02 Å shorter moved one molecule's Hf 4f by 0.22 eV.", "doubts_on_the_structure": ["Its slab is in a rearranged form, 0.1 eV below that of the clean face whose lines are given here, and its energy counts from that lower one."], "substrate": {"about": "Its own lines are of a hole on one atom near the clean slab's middle, which is only 4 Å under its outermost atoms, moved by their initial-state shifts to the mean of that element's atoms there.", "binding_energy_eV": {"Cu 2p3/2": {"r²SCAN": 937.39, "HSE06": 937.46, "PBEsol": 937.4}, "O 1s": {"r²SCAN": 535.73, "HSE06": 535.67, "PBEsol": 536.01}}, "standard_deviation_of_those_atoms'_levels_in_r²SCAN_eV": {"Cu": 0.1, "O": 0.0}, "electronic_permittivity_in_the_slab's_middle_in_r²SCAN": 10.3, "change_of_the_vacuum_level_from_the_clean_face's_in_r²SCAN_eV": -1.37}, "lines": [{"line": "C 1s", "atom": "C1", "which_is": "C in C5H8N2, bonded to 2 N, and to O of the surface", "atoms_like_it_with_itself": 1, "bond_lengths_ang": {"N": [1.36, 1.36], "surface O": [1.26]}, "height_over_the_clean_face's_outermost_heavy_atom_ang": 1.9, "doubt": "Its energy was slow to settle, probably as electrons drifted into a level that the hole pulls down. So every functional's value may include some or all of that transfer, and a measured line may be split, or lie higher. ", "binding_energy_eV": {"r²SCAN": 293.64, "HSE06": 293.95, "PBEsol": 293.58}, "shifts": [{"from": "free IMe's C bonded to 2 N", "eV": {"r²SCAN": 3.59, "HSE06": 3.71, "PBEsol": 3.39}, "initial-state_part_in_r²SCAN_eV": 4.92, "final-state_part_in_r²SCAN_eV": -1.33}], "in_r²SCAN": {"bader_charge_without_and_with_the_hole_e": [1.89, 0.46], "species'_gain_of_bader_electrons_with_the_hole": 0.9, "correction_for_the_hole's_images_already_included_eV": 2.73}}, {"line": "N 1s", "atom": "N2", "which_is": "N in C5H8N2, bonded to 3 C", "atoms_like_it_with_itself": 2, "bond_lengths_ang": {"C": [1.36, 1.38, 1.45]}, "height_over_the_clean_face's_outermost_heavy_atom_ang": 2.4, "doubt": "Its energy was slow to settle, probably as electrons drifted into a level that the hole pulls down. So every functional's value may include some or all of that transfer, and a measured line may be split, or lie higher. ", "binding_energy_eV": {"r²SCAN": 406.31, "HSE06": 406.42, "PBEsol": 406.37}, "shifts": [{"from": "free IMe's N bonded to 3 C", "eV": {"r²SCAN": 0.51, "HSE06": 0.58, "PBEsol": 0.4}, "initial-state_part_in_r²SCAN_eV": 1.94, "final-state_part_in_r²SCAN_eV": -1.43}], "in_r²SCAN": {"bader_charge_without_and_with_the_hole_e": [-1.33, -1.2], "species'_gain_of_bader_electrons_with_the_hole": 0.25, "correction_for_the_hole's_images_already_included_eV": 2.8}}, {"line": "C 1s", "atom": "C3", "which_is": "C in C5H8N2, bonded to 3 H and N", "atoms_like_it_with_itself": 2, "bond_lengths_ang": {"H": [1.09, 1.09, 1.09], "N": [1.45]}, "height_over_the_clean_face's_outermost_heavy_atom_ang": 2.2, "binding_energy_eV": {"r²SCAN": 291.74, "HSE06": 291.79, "PBEsol": 291.65}, "shifts": [{"from": "free IMe's C bonded to 3 H and N", "eV": {"r²SCAN": -0.01, "HSE06": 0.02, "PBEsol": -0.08}, "initial-state_part_in_r²SCAN_eV": 1.48, "final-state_part_in_r²SCAN_eV": -1.49}], "in_r²SCAN": {"bader_charge_without_and_with_the_hole_e": [0.37, -0.75], "species'_gain_of_bader_electrons_with_the_hole": 0.15, "correction_for_the_hole's_images_already_included_eV": 2.77}}, {"line": "C 1s", "atom": "C4", "which_is": "C in C5H8N2, bonded to H, C and N", "atoms_like_it_with_itself": 2, "bond_lengths_ang": {"H": [1.08], "C": [1.35], "N": [1.38]}, "height_over_the_clean_face's_outermost_heavy_atom_ang": 3.1, "doubt": "Its energy was slow to settle, probably as electrons drifted into a level that the hole pulls down. So every functional's value may include some or all of that transfer, and a measured line may be split, or lie higher. ", "binding_energy_eV": {"r²SCAN": 291.36, "HSE06": 291.48, "PBEsol": 291.38}, "shifts": [{"from": "free IMe's C bonded to H, C and N", "eV": {"r²SCAN": 0.47, "HSE06": 0.53, "PBEsol": 0.41}, "initial-state_part_in_r²SCAN_eV": 1.77, "final-state_part_in_r²SCAN_eV": -1.3}], "in_r²SCAN": {"bader_charge_without_and_with_the_hole_e": [0.36, -0.8], "species'_gain_of_bader_electrons_with_the_hole": 0.22, "correction_for_the_hole's_images_already_included_eV": 2.89}}, {"line": "O 1s", "atom": "O5", "which_is": "surface O bonded to Cu, and to C of the species", "atoms_like_it_with_itself": 1, "bond_lengths_ang": {"Cu": [1.87], "species C": [1.26]}, "height_over_the_clean_face's_outermost_heavy_atom_ang": 1.3, "binding_energy_eV": {"r²SCAN": 537.38, "HSE06": 537.36, "PBEsol": 537.42}, "shifts": [{"from": "the substrate's own line", "eV": {"r²SCAN": 1.65, "HSE06": 1.69, "PBEsol": 1.41}, "initial-state_part_in_r²SCAN_eV": 0.06, "final-state_part_in_r²SCAN_eV": 1.59}], "in_r²SCAN": {"bader_charge_without_and_with_the_hole_e": [-1.22, -0.72], "correction_for_the_hole's_images_already_included_eV": 2.66}}, {"line": "Cu 2p3/2", "atom": "Cu6", "which_is": "surface Cu bonded to O", "atoms_like_it_with_itself": 4, "bond_lengths_ang": {"O": [1.86]}, "height_over_the_clean_face's_outermost_heavy_atom_ang": -1.1, "binding_energy_eV": {"r²SCAN": 937.57, "HSE06": 937.66, "PBEsol": 937.56}, "shifts": [{"from": "the substrate's own line", "eV": {"r²SCAN": 0.18, "HSE06": 0.19, "PBEsol": 0.17}, "initial-state_part_in_r²SCAN_eV": 0.14, "final-state_part_in_r²SCAN_eV": 0.04}], "in_r²SCAN": {"bader_charge_without_and_with_the_hole_e": [0.26, 0.77], "range_of_the_like_atoms'_initial-state_shifts_from_this_one_eV": [-0.15, 0.12], "correction_for_the_hole's_images_already_included_eV": 2.18}}, {"line": "Cu 2p3/2", "atom": "Cu7", "which_is": "surface Cu bonded to 2 O", "atoms_like_it_with_itself": 1, "bond_lengths_ang": {"O": [1.86, 1.87]}, "height_over_the_clean_face's_outermost_heavy_atom_ang": -0.6, "binding_energy_eV": {"r²SCAN": 937.58, "HSE06": 937.67, "PBEsol": 937.57}, "shifts": [{"from": "the substrate's own line", "eV": {"r²SCAN": 0.18, "HSE06": 0.2, "PBEsol": 0.17}, "initial-state_part_in_r²SCAN_eV": -0.03, "final-state_part_in_r²SCAN_eV": 0.21}], "in_r²SCAN": {"bader_charge_without_and_with_the_hole_e": [0.58, 1.12], "correction_for_the_hole's_images_already_included_eV": 2.24}}], "agreement_of_the_functionals": {"shifts_whose_sign_they_agree_on": 6, "shifts_whose_sign_they_disagree_on": 0, "other_shifts_within_0.1_eV_of_zero_in_one_or_more": 1, "their_mean_span": "0.15 eV, or 16% of the shifts' mean size"}, "clean_face's_top_atoms'_binding_energies_in_r²SCAN_eV": ["O bonded to 3 Cu, 0.0 Å deep: 535.11", "Cu bonded to 2 O, 0.7 Å deep: 937.66", "O bonded to 4 Cu, 1.1 Å deep: 536.13", "Cu bonded to O, 1.2 Å deep: 937.54", "O bonded to 4 Cu, 2.5 Å deep: 535.58"], "structure": {"about": "In Å, with z along the outward normal. The atoms with lines are numbered, and the rest of the species and the slab's nearest atoms follow.", "cell_ang": [[11.965, 0.0, 0.0], [-5.982, 10.362, 0.0], [0.0, 0.0, 23.0]], "atoms": ["C1 0.00 0.00 0.00", "N2 1.17 0.47 0.50", "C3 -1.27 -2.13 0.22", "C4 1.03 -1.64 1.13", "O5 -0.85 0.65 -0.68", "Cu6 2.13 1.21 -3.01", "Cu7 -0.78 0.87 -2.54", "N -0.11 -1.29 0.42", "C 1.82 -0.55 1.17", "C 1.67 1.81 0.29", "H -1.02 -2.98 -0.42", "H -1.64 -2.48 1.18", "H -2.04 -1.53 -0.27", "H 1.16 -2.62 1.53", "H 2.80 -0.40 1.61", "H 2.00 2.23 1.24", "H 2.50 1.80 -0.42", "H 0.86 2.42 -0.11", "O -0.93 1.23 -4.35", "O 2.28 -0.47 -2.22", "Cu 2.02 2.82 -4.77", "Cu 0.68 3.11 -2.80", "Cu 3.47 3.27 -2.91", "Cu -2.37 -1.61 -2.85", "Cu 0.62 0.49 -5.05", "Cu 3.57 0.58 -5.13", "O -0.70 -2.46 -2.99", "O -3.94 -1.07 -2.09", "Cu -0.83 -4.33 -2.82", "Cu 0.82 -1.40 -2.79", "Cu -2.35 3.27 -2.54", "O -0.79 3.99 -2.03", "Cu -2.41 0.37 -5.04", "O 2.11 -0.38 -5.76", "Cu 3.63 -1.58 -2.70", "Cu -0.86 2.96 -5.06", "O 5.08 1.41 -4.44", "Cu -4.06 0.64 -2.67", "Cu 5.38 0.10 -3.10", "O -3.96 2.47 -2.98"]}, "run_times": ["the ground state of a slab in VASP, in PBEsol and then r²SCAN and then HSE06, with its answer to a field (111 atoms): 2,515 s on 16 vCPUs (Intel Xeon).", "a core hole of a slab in VASP, in PBEsol and then r²SCAN and then HSE06, 7 runs (111 atoms): 1,217 to 2,633 s each on 16 vCPUs (AMD EPYC, Intel Xeon).", "a core hole of a slab in VASP, in r²SCAN and then HSE06 (111 atoms): 1,981 s on 16 vCPUs (Intel Xeon)."]}